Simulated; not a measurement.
{"formula": "HgCo(SCN)4", "space_group": "I-4", "property": "relaxed structure and formation energy", "method": {"name": "r²SCAN", "program": "dft", "known_error": "On compounds other than oxides and halides in our tests, it missed measured formation enthalpies by 0.06 eV per atom and volumes by 1.6% on average. Its competing phases and elements may have used any of our builds. Put on one zero, their energies agreed within 0.13 meV per atom in nine of ten, but about one magnetic run in fifty ended in another state."}, "notes": ["The values with spin–orbit coupling rest on a further run, with no atom moved and the spins started along c. All the others leave it out.", "The hull is built from a list of measured and predicted phases of these elements, in the same method. Most of those were relaxed by a learned potential and then loosely by DFT, which in a few left the potential's cell as it was.", "In our tests the cohesive energies of 22 transition metals missed by 0.4 eV per atom on average, and a compound carries its elements' errors in proportion.", "Our list of phases has no other structure of this formula, so none was compared.", "r²SCAN can choose the wrong magnetic order, or give one to a crystal that really has none."], "caution": "Some of these results are doubtful; see the notes after them.", "values": {"formation_energy_eV_per_atom": 0.156, "energy_above_hull_meV_per_atom": 293, "cohesive_energy_eV_per_atom": 4.6, "band_gap_eV": 1.87, "gap_is_direct": false, "least_direct_gap_eV": 1.95, "density_g_per_cm3": 2.89, "volume_Å3_per_atom": 20.19, "magnetic_order": "ferromagnetic", "kind_of_order_is_decided_in_this_method": false, "net_moment_μB_per_formula_unit": 3.0, "formation_energy_with_spin_orbit_eV_per_atom": 0.155, "band_gap_with_spin_orbit_eV": 1.86, "dimensions_of_bonding": 3, "is_polar": false, "nearest_neighbours_Å": {"C–N": 1.17, "C–S": 1.63, "Co–N": 1.92, "Hg–S": 2.6}, "neighbours": {"Hg": "4 S at 2.60 Å [HgS₄ tetrahedron, angles 106 to 116°]", "Co": "4 N at 1.92 Å [CoN₄ tetrahedron]", "C": "1 N at 1.17 Å and 1 S at 1.63 Å (N–C–S 178°)", "N": "1 C at 1.17 Å and 1 Co at 1.92 Å (C–N–Co 177°)", "S": "1 C at 1.63 Å and 1 Hg at 2.60 Å (C–S–Hg 97°)"}, "lowest_mixture_of_other_formulas": [{"formula": "N2", "space_group": "Pa-3", "share_of_atoms": 0.286, "formation_energy_eV_per_atom": -0.016, "structure_is_from": "the Materials Project"}, {"formula": "C", "share_of_atoms": 0.286}, {"formula": "CoS2", "space_group": "Pa-3", "share_of_atoms": 0.214, "formation_energy_eV_per_atom": -0.46, "structure_is_from": "the Materials Project"}, {"formula": "HgS", "space_group": "P3_221", "share_of_atoms": 0.143, "formation_energy_eV_per_atom": -0.24, "structure_is_from": "the Materials Project"}, {"formula": "S", "share_of_atoms": 0.071}], "energy_above_that_mixture_meV_per_atom": 293}, "structure": {"cell": {"a": 11.1, "c": 4.589}, "sites": [["Hg", "2a", 0, 0, 0], ["Co", "2c", 0, 0.5, 0.25], ["C", "8g", 0.0742, 0.2777, 0.8883], ["N", "8g", 0.0451, 0.3632, 0.0183], ["S", "8g", 0.1179, 0.16, 0.7018]], "relaxed_in": "r²SCAN", "before_relaxation": {"source": "a calculated one from the Materials Project", "space_group": "I-4", "cell": {"a": 11.199, "c": 4.746}, "sites": [["Hg", "2a", 0, 0, 0], ["Co", "2c", 0, 0.5, 0.25], ["C", "8g", 0.0753, 0.2798, 0.8986], ["N", "8g", 0.0468, 0.3657, 0.026], ["S", "8g", 0.1179, 0.1633, 0.7166]]}}, "notes_on_the_results": {"notes": ["DFT reaches this structure both by itself and after a learned potential has taken the relaxation's first steps. No distortion of lower symmetry was looked for, except any that an order of spins or orbitals brings, so the crystal may be unstable against one.", "Another state ties with parallel spins, which are shown by convention.", "The lowest orders that were compared lie within 1 meV per magnetic atom of each other, so in this method the crystal would order only below about 10 K, if at all, unless other pairs of spins couple more strongly.", "The formation energy is relative to solid Hg, ferromagnetic fcc Co (lower in r²SCAN than its usual form), graphite, N₂ molecules and orthorhombic S₈.", "The magnetic order is undecided, since the lowest states are too close to rank with confidence.", "The gap depends on the order: in r²SCAN and on the same k-points, another state, with opposed spins and no net moment, has a gap that is 0.13 eV wider.", "The band gap is indirect, from a point near k = (1, 0, 0.4) to the zone-boundary point k = (0.5, 0.5, 0). Both edges of the gap belong to the minority spin. The least direct gap within one spin lies at a point near k = (0.5, 0.5, 0.23). Here k is in the reciprocal axes of the conventional cell.", "Without a U, the gap in r²SCAN of a compound with moments on an open d shell can be several times too narrow."]}, "run_times": {"relaxation_and_ground_state": ["r²SCAN single point, 7 runs: from 7 s (14 atoms, 45 k-points, light settings) to 17 s (28 atoms, 24 k-points, spin-polarised, light settings) on 4 vCPUs (AMD EPYC), summing to 94 s.", "r²SCAN single point, 5 runs (spin-polarised): from 9 s (28 atoms, 24 k-points, light settings) to 50 s (28 atoms, 96 k-points) on 16 vCPUs (AMD EPYC), summing to 92 s.", "r²SCAN relaxation, 3 runs (14 atoms, spin-polarised): from 7 s (45 k-points, 2 steps) to 16 s (24 k-points, 9 steps) on 16 vCPUs (AMD EPYC), summing to 34 s.", "r²SCAN single point with band energies, 4 runs (14 atoms, 192 k-points, spin-polarised): from 16 s (bands at 35 k-points) to 21 s (bands at 49 k-points) on 16 vCPUs (AMD EPYC), summing to 72 s.", "r²SCAN single point with band energies (14 atoms, 24 k-points, bands at 17 k-points, spin-polarised): 19 s on 4 vCPUs (AMD EPYC).", "r²SCAN+SOC single point with band energies (14 atoms, 24 k-points, bands at 17 k-points): 16 s on 16 vCPUs (AMD EPYC).", "Together these used 65 vCPU-minutes."]}}